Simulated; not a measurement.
{"formula": "Tl3U2PuS6", "space_group": "C2/m", "property": "refractive index and optical absorption", "method": {"name": "r²SCAN+rVV10 by independent particles, moved to HSE06's gap, without excitons, local fields, phonons or spin–orbit coupling", "program": "dft"}, "notes": ["The remaining notes are on the crystal's structure and ground state.", "A partly filled 5f shell has several states in r²SCAN, and a calculation can end in one that is up to 0.1 eV per atom above the lowest, with another gap and another ranking of the magnetic orders.", "The ground state's moments on uranium and plutonium are the spins alone, without the orbital moments that spin–orbit coupling brings. The real moments on uranium and plutonium, and their order, may be quite different, or they may vanish.", "r²SCAN puts the filled 5f levels of uranium and plutonium too high and the empty ones too low, so the real gap may be much wider than r²SCAN's.", "r²SCAN+rVV10 can choose the wrong magnetic order, or give one to a crystal that really has none."], "caution": "Some of these results are doubtful; see the notes after them.", "structure": {"cell": {"a": 7.057, "b": 12.189, "c": 7.847, "beta": 107.21}, "sites": [["Tl", "2a", 0, 0, 0], ["Tl", "4g", 0, 0.3346, 0], ["U", "4h", 0, 0.167, 0.5], ["Pu", "2d", 0, 0.5, 0.5], ["S", "4i", 0.2311, 0, 0.7029], ["S", "8j", 0.2369, 0.3321, 0.7047]], "relaxed_in": "r²SCAN+rVV10", "starting_structure": "a calculated one from the Alexandria database"}, "values": {"refractive_index_at_589_nm": null, "onset_of_direct_absorption_at_1_per_μm_eV": null}, "ground_state": {"method": "r²SCAN+rVV10", "program": "dft", "energy_above_hull_meV_per_atom": 39, "magnetic_order": "antiferromagnetic"}, "notes_on_the_results": {"notes": ["The unshifted direct gap is under 0.15 eV. The dipoles grow as one over that gap, and a shift doesn't shrink them, so the absorption near the edge can be far too high. So none of the figures in these notes is given as a value.", "Optical spectrum by independent particles, in the DFT code with r²SCAN+rVV10, without excitons, local fields, phonons or spin–orbit coupling. Every transition is moved up by 0.79 eV, which makes the least direct gap 0.92 eV, as in HSE06. That is also its band gap.", "The transition across r²SCAN+rVV10's least direct gap is weak: its Kane energy 2|p|²/m is 0.03 eV, as a mean over polarisations. No transition at that point up to 3.0 eV higher has a mean Kane energy of 1 eV. But absorption is strong just above that gap, from transitions at other k-points, so this one doesn't describe the edge, which is given no Kane energy.", "Averaged over polarisations, absorption reaches 1 per μm (10⁴ cm⁻¹) at 0.92 eV, which is at the band gap of 0.92 eV, and 10 per μm at 0.93 eV. At 589 nm (2.10 eV) it is 14 per μm.", "Some polarisation reaches 1 per μm at 0.92 eV, and at 1.74 eV all of them do, a spread of 0.81 eV. The first polarisation lies along a and the last perpendicular to the ab plane, 89° apart.", "Up to 8 eV, the mean ε₂, smoothed by 0.1 eV, has peaks of 23 at 1.2 eV and 12 at 5.1 eV.", "With the ions held, the mean permittivity is 13.19 in the static limit, for a long-wave index of 3.63 and a birefringence of 1.420. At 589 nm the mean refractive index is 2.30 (1.78 along b, 1.79 along a and 3.17 perpendicular to the ab plane), with a birefringence of 1.391. That photon's energy lies above the direct gap, so the index there is the real part of a complex one, and can change fast with the wavelength. The mean index rises by 0.2762 from 656 to 486 nm, for an Abbe number of 4.7, which doesn't count, since the crystal absorbs at or near those wavelengths.", "Sunlight (AM1.5G) offers 52.0 mA/cm² above the band gap of 0.92 eV, of which a film 500 nm thick on a mirror, with no reflection at its front, absorbs 52.0. With only the radiative loss of a perfect absorber with that gap, the film's efficiency would be 30.4%.", "The shift exceeds the gap that it corrects, so the strength of the absorption near the edge is uncertain. In a magnet one shift for all transitions is crude, and those within an ion's own shell, which colour many such crystals, are missing. With Tl, uranium and Pu, spin–orbit coupling could lower the edge by anything from almost nothing to about 1.2 eV, and no value from this spectrum is corrected for that. If p, d or f levels of Tl, uranium and Pu form a band edge, spin–orbit coupling mixes them, which can brighten a weak or forbidden transition, though not one that parity forbids, and can shrink the spread between polarisations. r²SCAN+rVV10 misplaces the f levels of uranium and Pu, so the transitions from or to them are unreliable."], "on_the_method": {"known_error": "Our tests don't cover a spectrum that fails its checks."}}, "run_times": {"this_property": ["HSE06 single point with band energies (24 atoms, 12 k-points, bands at 7 k-points, spin-polarised): 1.7 h on 16 vCPUs (Intel Xeon).", "HSE06 single point with band energies, 2 runs (24 atoms, 12 k-points, bands at 7 k-points, spin-polarised): 57 to 64 min each on 32 vCPUs (Intel Xeon).", "PBEsol+U single point, 2 runs (24 atoms, 4 k-points, spin-polarised): 51 to 69 s each on 4 vCPUs (Intel Xeon).", "PBEsol+U search for the lowest filling of the orbitals (24 atoms, 4 k-points, spin-polarised, light settings): 11 min on 4 vCPUs (Intel Xeon).", "r²SCAN+rVV10 single point with independent-particle optics, with its SCF unconverged, 2 runs (24 atoms, 147 k-points, spin-polarised): 13 min (1 k-point for the optics, 103 empty bands) and 18 min (188 empty bands) on 16 vCPUs (Intel Xeon).", "r²SCAN+rVV10 single point with independent-particle optics, 2 runs (24 atoms, 147 k-points, spin-polarised): 19 min (1 k-point for the optics, 103 empty bands) and 72 min (188 empty bands, k·p interpolation between the k-points) on 32 vCPUs (Intel Xeon).", "Together these used 150 vCPU-hours."]}}